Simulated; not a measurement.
{"material": "amorphous Ge₃₁S₄₀Te₂₉", "family": "infrared chalcogenide glasses", "design": {"base": "Te", "second": "S", "second_percent": 40, "third": "Ge", "third_percent": 31, "fourth": null, "fourth_percent": 0}, "nominal_atomic_percent": {"Ge": 31.0, "S": 40.0, "Te": 29.0}, "method": "One cell of this glass, which learned potentials quenched from the melt and DFT then relaxed. One cell's values scatter about the glass's. The melts were cooled under a load, which was chosen to bring six trial glasses near their measured densities. So fast a quench leaves more disorder than a real glass has, and the composition may really crystallise or unmix. VASP then calculated the cells in r²SCAN+rVV10 at one k-point, without spin. A cell counts as relaxed if no force is over 0.15 eV/Å. A learned potential proposes how the ions follow a strain or a field, and directions in which it slides are pinned. That can leave one cell's modulus a fifth too high. The moduli are Voigt's averages, an upper bound. Neighbours are counted within 0.4 Å of the sum of their covalent radii but not across four-membered rings, and their means are over the atoms. The mean bond length averages each kind of bond's median. The formation energy is from the elements' crystals and molecules, whose runs had their own cutoff and k-meshes, with no correction. The electrons' responses are plain r²SCAN's. The spectrum is of independent electrons on a finer mesh, with the empty bands raised by HSE06's shift. Tauc's line is fitted where α is 100,000 to 400,000 per cm. The index is at 1550 nm, from that spectrum alone. The index leaves out the defects' absorption, below the Tauc gap or under 0.25 eV in r²SCAN. A nearly gapless cell's index can be a fifth from the others'.", "check_against_measurements": {"summary": "Against measurements on chalcogenide films and glasses, this method's mean error, and its root-mean-square error in a change, were: density 3% low and 4% (32 cases, and 1 with no value); Young's modulus 14% low and 20% (32 cases); index 7% high and 11% (18 cases); dielectric constant κ 4% high and 24% (8 cases, and 2 with no value); Tauc gap 22% low and 29% (27 cases). Over amorphous materials of all sorts, they were 1% high and 2% for 50 bond lengths, and 1% high and 13% for 53 coordination numbers. Between like materials the Tauc gap did no better than predicting no change. There were too few cases to judge dielectric constant κ. No formation energy or thermal conductivity was compared.", "properties": {"density": {"bar": "met", "least_change_taken_as_resolved": "10%"}, "Young's modulus": {"bar": "missed, with an error in a change of 20%, against a bar of 13% and 44% for predicting no change", "least_change_taken_as_resolved": "22%"}, "refractive index": {"bar": "missed, with an error in a change of 11%, against a bar of 3.5% and 22% for predicting no change", "least_change_taken_as_resolved": "13%"}, "mean bond length": {"bar": "missed, with an error in a change of 2.7% among films, against a bar of 2% and 22% for predicting no change", "least_change_taken_as_resolved": "4%"}, "mean coordination number": {"bar": "missed, with an error in a change of 13% (15% among films), against a bar of 10% and 69% for predicting no change", "least_change_taken_as_resolved": "17%"}}, "failed": {"Tauc gap, between like materials": "an error in a change of 29%, against a bar of 9% and 24% for predicting no change"}}, "atoms_in_the_cell": {"Ge": 31, "S": 40, "Te": 29}, "density_g_per_cm3": 3.916, "youngs_modulus_gpa": 21.464, "mean_coordination": 2.64, "mean_bond_length_angstrom": 2.401, "formation_energy_ev_per_atom": -0.146, "bulk_modulus_gpa": 16.137, "shear_modulus_gpa": 8.395, "failures": [], "structure_from_the_learned_potential": {"cubic_cell_side_angstrom": 14.52, "positions_angstrom": {"Ge": [[2.029, 3.419, 10.122], [12.282, 13.946, 0.517], [8.826, 6.684, 12.134], [8.152, 13.959, 4.192], [6.494, 12.215, 14.464], [5.279, 4.506, 11.11], [4.04, 5.154, 7.658], [5.248, 12.564, 5.291], [14.505, 12.397, 13.156], [0.18, 9.476, 6.931], [9.555, 4.598, 1.354], [12.404, 2.574, 2.13], [7.254, 9.677, 10.729], [11.178, 0.613, 9.412], [5.436, 5.53, 13.58], [6.134, 11.376, 12.151], [5.516, 12.45, 9.145], [8.84, 13.815, 0.698], [8.363, 5.192, 9.046], [12.023, 5.415, 4.166], [13.176, 2.645, 9.773], [0.812, 3.7, 3.4], [9.771, 12.05, 6.631], [8.496, 14.022, 7.463], [13.902, 5.623, 11.13], [2.907, 13.028, 0.536], [2.96, 12.583, 11.366], [1.456, 12.553, 6.027], [12.625, 7.303, 13.196], [13.009, 12.552, 7.844], [1.683, 14.495, 3.767]], "S": [[4.426, 6.023, 9.688], [3.181, 13.975, 5.571], [1.578, 5.317, 11.245], [11.539, 1.964, 11.135], [9.966, 6.128, 10.346], [9.324, 0.362, 2.577], [8.456, 11.614, 0.853], [6.88, 14.429, 14.369], [8.617, 11.821, 4.708], [2.167, 10.61, 6.696], [10.453, 14.369, 13.809], [8.958, 0.734, 9.251], [14.297, 3.467, 1.397], [13.152, 4.777, 9.219], [8.758, 0.897, 5.757], [5.996, 14.109, 3.787], [3.42, 13.204, 9.273], [11.944, 13.076, 9.75], [6.614, 13.189, 10.926], [12.508, 1.584, 7.913], [13.495, 7.82, 11.18], [10.814, 2.885, 0.61], [1.234, 11.586, 0.304], [6.855, 7.673, 11.725], [0.806, 12.115, 11.123], [0.34, 13.754, 7.522], [2.563, 0.374, 1.811], [0.521, 1.864, 10.705], [11.771, 12.889, 6.02], [0.664, 1.729, 4.614], [11.772, 3.177, 4.179], [0.545, 12.583, 3.979], [6.197, 13.823, 7.434], [3.934, 2.643, 10.99], [7.17, 3.636, 10.122], [13.915, 14.489, 13.608], [12.739, 5.066, 12.964], [3.988, 10.715, 12.028], [13.431, 10.478, 8.485], [12.72, 0.387, 2.464]], "Te": [[3.427, 8.257, 0.6], [1.121, 7.575, 8.378], [2.213, 3.348, 7.554], [3.389, 4.393, 2.655], [7.642, 3.923, 2.99], [12.368, 10.953, 13.086], [1.532, 6.279, 0.22], [5.834, 8.18, 3.904], [10.21, 8.273, 13.611], [9.744, 10.248, 10.235], [3.904, 3.474, 0.023], [3.273, 7.45, 6.671], [4.602, 2.688, 4.421], [9.777, 9.659, 7.586], [6.569, 6.319, 2.011], [11.126, 6.564, 1.981], [8.167, 4.52, 13.506], [9.841, 3.926, 7.315], [3.47, 14.5, 13.013], [13.535, 8.987, 4.708], [3.11, 8.257, 3.376], [12.128, 11.466, 1.256], [0.014, 6.121, 4.507], [6.102, 4.7, 6.156], [4.658, 11.406, 1.579], [10.324, 6.284, 5.951], [5.746, 9.915, 8.607], [7.207, 6.97, 7.607], [14.086, 8.196, 0.626]]}}, "structure_relaxed_by_dft": {"cubic_cell_side_angstrom": 14.53, "positions_angstrom": {"Ge": [[2.022, 3.564, 10.354], [12.328, 13.945, 0.475], [8.829, 6.598, 12.23], [8.164, 14.045, 4.085], [6.548, 12.241, 14.396], [5.303, 4.62, 11.224], [4.028, 5.139, 7.752], [5.379, 12.549, 5.209], [0.035, 12.373, 13.09], [0.168, 9.439, 6.969], [9.472, 4.512, 1.417], [12.404, 2.551, 2.107], [7.355, 9.59, 10.685], [11.246, 0.656, 9.391], [5.395, 5.586, 13.731], [6.251, 11.336, 12.093], [5.616, 12.44, 9.069], [8.884, 13.87, 0.611], [8.388, 5.093, 9.167], [11.892, 5.386, 4.211], [13.199, 2.741, 9.93], [0.709, 3.661, 3.475], [9.784, 12.139, 6.582], [8.532, 14.128, 7.368], [13.916, 5.749, 11.251], [2.923, 13.019, 0.486], [3.053, 12.547, 11.312], [1.479, 12.491, 5.947], [12.609, 7.434, 13.311], [13.017, 12.561, 7.758], [1.714, 14.446, 3.711]], "S": [[4.39, 6.079, 9.761], [3.221, 13.893, 5.491], [1.599, 5.542, 11.351], [11.522, 1.944, 11.185], [10.012, 5.874, 10.527], [9.333, 0.463, 2.469], [8.502, 11.672, 0.832], [6.929, 14.457, 14.251], [8.617, 11.913, 4.645], [2.159, 10.55, 6.653], [10.52, 14.377, 13.735], [9.029, 0.86, 9.14], [14.336, 3.385, 1.395], [13.163, 4.871, 9.348], [8.759, 0.99, 5.647], [6.0, 14.168, 3.706], [3.528, 13.239, 9.242], [11.856, 13.059, 9.622], [6.763, 13.142, 10.843], [12.709, 1.647, 8.023], [13.533, 7.954, 11.312], [10.846, 2.915, 0.57], [1.313, 11.517, 0.178], [6.878, 7.611, 11.727], [0.881, 12.152, 11.047], [0.348, 13.745, 7.409], [2.526, 0.366, 1.733], [0.472, 2.1, 11.062], [11.803, 12.915, 5.919], [0.736, 1.653, 4.646], [11.758, 3.131, 4.157], [0.616, 12.505, 3.871], [6.239, 13.868, 7.36], [3.897, 2.792, 11.321], [7.093, 3.588, 10.214], [13.991, 14.473, 13.597], [12.745, 5.187, 13.078], [4.079, 10.671, 11.939], [13.424, 10.505, 8.481], [12.728, 0.349, 2.438]], "Te": [[3.368, 8.224, 0.472], [1.157, 7.626, 8.492], [2.254, 3.257, 7.802], [3.239, 4.468, 2.757], [7.452, 3.743, 2.942], [12.382, 10.989, 12.99], [1.402, 6.289, 0.407], [5.913, 8.297, 3.826], [10.144, 8.36, 13.58], [9.895, 9.831, 10.113], [3.705, 3.587, 0.071], [3.163, 7.288, 6.61], [4.479, 2.785, 4.604], [9.716, 9.684, 7.407], [6.517, 6.22, 2.052], [10.972, 6.555, 2.034], [8.113, 4.451, 13.591], [9.851, 3.858, 7.411], [3.569, 14.452, 12.974], [13.467, 8.938, 4.781], [3.231, 8.44, 3.261], [12.149, 11.452, 1.157], [14.397, 6.127, 4.573], [6.02, 4.732, 6.131], [4.712, 11.408, 1.495], [10.026, 6.171, 5.875], [5.827, 9.88, 8.562], [7.286, 6.946, 7.809], [14.001, 8.259, 0.822]]}}, "run_times": ["melt and quench on a learned NEP in LAMMPS, and an anneal on PET-MAD-S 1.6, 6 runs (100 atoms): 1,117 to 1,717 s each on 4 vCPUs (AMD EPYC).", "r²SCAN+rVV10 relaxation in VASP, 6 runs (100 atoms): 668 to 3,524 s each on 16 vCPUs (AMD EPYC, Intel Xeon).", "r²SCAN response to a field in VASP, 4 runs (100 atoms): 1,478 to 2,640 s each on 16 vCPUs (AMD EPYC, Intel Xeon).", "r²SCAN+rVV10 force constants in VASP, 4 runs (100 atoms): 666 to 853 s each on 16 vCPUs (AMD EPYC, Intel Xeon).", "r²SCAN+rVV10 elastic constants in VASP, 6 runs (100 atoms): 1,147 to 1,597 s each on 16 vCPUs (AMD EPYC, Intel Xeon).", "HSE06 levels in VASP, 4 runs (100 atoms): 209 to 399 s each on 16 vCPUs (AMD EPYC).", "r²SCAN optical spectrum in VASP, 4 runs (100 atoms): 519 to 644 s each on 16 vCPUs (AMD EPYC, Intel Xeon)."]}